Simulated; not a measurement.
{"formula": "BaZrO3", "space_group": "Pm-3m", "property": "the electronic and static permittivities, Born charges and optical vibrations at Γ", "method": {"name": "the dielectric response, starting from the crystal as relaxed in B3LYP", "program": "our DFT code", "run_in": "B3LYP", "as_run": ["Our DFT code calculated the response to a field and the vibrations at Γ by perturbation theory in B3LYP, for the relaxed crystal."], "by_quantity": ["birefringence: B3LYP, of the electrons alone, at long wavelengths; in size", "refractive index: B3LYP, of the electrons alone, at long wavelengths"], "in_general": "Perturbation theory gives the electronic permittivity and, except in most magnets, the Born charges. Where it can't take the ground state's functional, another stands in. Harmonic vibrations give the ions' part. Against measurements, r²SCAN's electronic permittivity was typically 5% off (HSE06's 2%), at worst 31% high or 66% low, and the top frequency 3%. Across 120 crystals, r²SCAN's static permittivity was typically 4% off below 20, and 21% above. Our DFT code gives the electrons' response and force constants. A repeat uses VASP. Our own scripts take slopes where runs give only forces or Berry phases, impose symmetry and sum rules, find the modes, and apply Gonze and Lee's formulas."}, "notes": ["Our DFT code calculated the response to a field and the vibrations at Γ by perturbation theory in B3LYP, for the relaxed crystal."], "values": {"electronic_permittivity": 4.21, "static_permittivity": 59.2, "refractive_index": 2.052, "birefringence": 0, "lowest_optical_vibration_at_Γ_in_cm⁻¹": 98, "highest_vibration_at_Γ_without_the_longitudinal_shift_in_cm⁻¹": 480, "highest_vibration_at_Γ_with_the_longitudinal_shift_in_cm⁻¹": 676}, "structure": {"cell": {"a": 4.232}, "sites": [["Ba", "1a", 0, 0, 0], ["Zr", "1b", 0.5, 0.5, 0.5], ["O", "3c", 0, 0.5, 0.5]], "relaxed_in": "B3LYP", "starting_structure": "a measured one from the Crystallography Open Database"}, "notes_on_the_results": {"notes": ["Electronic permittivity ε∞, with the ions held: 4.21. Well below the gap and above the vibrations, the mean gives a refractive index of 2.052.", "Born charges in e, as means over directions: Ba +2.70, Zr +5.92, O −2.87 (principal values −4.64, −1.98 and −1.98).", "Static permittivity, with the ions free and the cell held: 59.2. Of the 55.0 that the ions add to the mean, 33.0 comes from the vibration at 98 cm⁻¹ (kinetic energy 45% Ba, 43% O and 12% Zr) and 20.4 from that at 198 cm⁻¹ (55% Zr and 40% O). The polar vibrations' mean frequency, weighted by what each adds and taken over inverse squares, is 117 cm⁻¹.", "Optical vibrations at Γ, without the longitudinal shift, in cm⁻¹: 98* (×3), 198* (×3), 208 (×3), 480* (×3). Those marked * are infrared-active. The lowest one's kinetic energy is 45% Ba, 43% O and 12% Zr, and the highest one's 100% O. With the field that a long polar wave brings, the highest frequency in any direction is 676 cm⁻¹, and that vibration's kinetic energy is 86% O and 13% Zr."]}, "run_times": {"this_calculation": ["Our DFT code, B3LYP DFPT Γ-point phonons with their ground state (5 atoms, 128 k-points): 77 s on 16 vCPUs (Intel Xeon).", "Our DFT code, B3LYP single point (5 atoms, 32 k-points): 4 s on 16 vCPUs (Intel Xeon).", "Our DFT code, B3LYP DFPT permittivity and Born charges with their ground state, 2 runs (5 atoms): 8 s (32 k-points) and 29 s (128 k-points) on 16 vCPUs (Intel Xeon).", "Together these used 31 vCPU-minutes."]}}